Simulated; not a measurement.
{"formula": "RuNb4S8", "space_group": "P6_3/mmc", "property": "electric field gradients and quadrupole couplings", "method": {"name": "r²SCAN", "program": "dft", "known_error": "In our tests on 74 crystals, 83 quadrupole couplings of various elements lay typically 10% from the measured ones, and within 25% four times in five, though small ones can be far off."}, "notes": ["The gradients are for atoms at rest. Vzz is the tensor's principal value of largest size. A coupling is the size of eQVzz/h, for the isotope's tabulated quadrupole moment Q (Stone, IAEA, INDC(NDS)-0833, 2021). A site's number counts its element's sites in the structure's order."], "caution": "Some of these results are doubtful; see the notes after them.", "values": {"sites": {"Ru": {"Vzz_1e21_V_per_m2": 7.29, "asymmetry": 0.0, "isotope": "101Ru", "quadrupole_coupling_size_MHz": 81.1, "highest_NQR_line_MHz": 24.3}, "Nb1": {"Vzz_1e21_V_per_m2": -2.38, "asymmetry": 0.0, "Vzz_axis": "along c", "isotope": "93Nb", "quadrupole_coupling_size_MHz": 18.4, "highest_NQR_line_MHz": 3.06}, "Nb2": {"Vzz_1e21_V_per_m2": -4.24, "asymmetry": 0.02, "Vzz_axis": "along c", "isotope": "93Nb", "quadrupole_coupling_size_MHz": 32.8, "highest_NQR_line_MHz": 5.47}, "S1": {"Vzz_1e21_V_per_m2": -3.21, "asymmetry": 0.0, "isotope": "33S", "quadrupole_coupling_size_MHz": 5.39, "highest_NQR_line_MHz": 2.69}, "S2": {"Vzz_1e21_V_per_m2": 4.35, "asymmetry": 0.16, "isotope": "33S", "quadrupole_coupling_size_MHz": 7.31, "highest_NQR_line_MHz": 3.67}}}, "structure": {"cell": {"a": 6.676, "c": 11.955}, "sites": [["Ru", "2a", 0, 0, 0], ["Nb", "2b", 0, 0, 0.25], ["Nb", "6h", 0.4933, 0.9866, 0.25], ["S", "4f", "1/3", "2/3", 0.1159], ["S", "12k", 0.1657, 0.3314, 0.6204]], "relaxed_in": "r²SCAN", "starting_structure": "a guess, made by putting other elements into another crystal's structure, and relaxing or resizing it with learned potentials"}, "ground_state": {"method": "r²SCAN", "program": "dft", "energy_above_hull_meV_per_atom": 0, "magnetic_order": "none"}, "notes_on_the_results": {"notes": ["By Löwdin's projections, Nb1's d orbitals hold 4.13 electrons, and dxy + dx²−y² − (dxz + dyz)/2 − dz² is +0.09, with z along the axis of Vzz; Nb2's d orbitals hold 4.17 electrons, and dxy + dx²−y² − (dxz + dyz)/2 − dz² is +0.02, with z along the axis of Vzz. These counts move charge from anions to cations, so they compare only between sites with like neighbours, and to about 0.03 electron. A positive imbalance makes Vzz more positive, but uneven p orbitals, which aren't counted, often outweigh it.", "At Ru, S1 and S2, a coarser mesh of k-points may change the gradient by up to a quarter, or by 0.04 × 10²¹ V/m² where it is small."]}, "run_times": {"this_property": ["r²SCAN single point with electric field gradients (26 atoms, 320 k-points): 11 s on 16 vCPUs (AMD EPYC).", "r²SCAN single point with electric field gradients (26 atoms, 144 k-points): 33 s on 4 vCPUs (AMD EPYC).", "r²SCAN single point (26 atoms, 320 k-points): 17 s on 16 vCPUs (AMD EPYC).", "Together these used 9.7 vCPU-minutes."]}}